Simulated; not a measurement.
{"formula": "Ti5Ru4Au", "space_group": "P4/mmm", "property": "plasma frequency and Fermi velocity", "method": {"name": "r²SCAN", "program": "The DFT code and BoltzTraP2 26.3.1", "known_error": "In our tests on 28 metals, its plasma frequencies missed the measured ones by 13% in the median and were mostly too high, most of all in the magnets Fe and FeSn, at 1.7 and 2.6 times the measured."}, "notes": ["BoltzTraP2 interpolated the bands from 891 irreducible k-points. The sums over the Fermi surface are at 300 K, without spin–orbit coupling. The plasma frequency is Drude's, unscreened. All electrons are taken to have one mean free path λ, which isn't calculated. Correlations that make electrons heavier are left out."], "structure": {"cell": {"a": 3.058, "c": 16.003}, "sites": [["Ti", "1a", 0, 0, 0], ["Ti", "2g", 0, 0, 0.1919], ["Ti", "2g", 0, 0, 0.3839], ["Ru", "2h", 0.5, 0.5, 0.0959], ["Ru", "2h", 0.5, 0.5, 0.2888], ["Au", "1d", 0.5, 0.5, 0.5]], "relaxed_in": "r²SCAN", "starting_structure": "a calculated one from the Alexandria database"}, "values": {"plasma_frequency_eV": 3.66, "rms_fermi_velocity_1e5_m_per_s": 4.08, "resistivity_times_mean_free_path_1e-16_ohm_m2": 16.4, "lowest_plasma_frequency_eV": 2.57, "highest_plasma_frequency_eV": 4.1, "resistivity_times_mean_free_path_along_best_axis_1e-16_ohm_m2": 13.3, "resistivity_times_mean_free_path_along_worst_axis_1e-16_ohm_m2": 31.1}, "ground_state": {"method": "r²SCAN", "program": "dft", "energy_above_hull_meV_per_atom": 47, "magnetic_order": "none"}, "notes_on_the_results": {"notes": ["The plasma frequency is 4.10 eV in the ab plane and 2.57 along c, with a root mean square of 3.66. On their own k-mesh, these sums have 0.46 states per eV and atom at the Fermi level.", "The resistivity times λ is 13.3 × 10⁻¹⁶ Ω m² in the ab plane and 31.1 along c, with a harmonic mean of 16.4."]}, "run_times": {"this_property": ["r²SCAN single point with band energies (10 atoms, 324 k-points, bands at 63 k-points): 17 s on 4 vCPUs (AMD EPYC).", "r²SCAN single point with band energies, 6 runs (10 atoms, 324 k-points): from 10 s (bands at 144 k-points) to 22 s (bands at 891 k-points) on 16 vCPUs (AMD EPYC), summing to 90 s.", "BoltzTraP2, band interpolation and Boltzmann transport, 4 runs (10 atoms): from 3 s (8 bands, 63 irreducible k-points) to 9 s (9 bands, 891 irreducible k-points) on 4 vCPUs (AMD EPYC), summing to 20 s.", "Together these used 26 vCPU-minutes."]}}